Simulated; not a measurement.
{"formula": "Zr4BN3", "space_group": "Pm-3m", "property": "electron–phonon coupling and superconductivity", "method": {"name": "Harmonic phonons and their coupling to the electrons by linear response in r²SCAN, without spin–orbit coupling, and then the isotropic Eliashberg equations, with an assumed μ* of 0.13, the conventional value (arXiv:cond-mat/9604124), which we take at the phonons' root mean square energy", "program": "dft", "known_error": "In our tests on 39 superconductors it gave 0.3 to 5.5 times the measured transition temperature, and typically 1.3 times, on 20 its λ was typically 1.5 times the value inferred from experiment, and a few metals that hardly superconduct, or don't, got transitions of up to 12 K."}, "notes": ["The mesh of phonons stands for a supercell 14 Å wide. The electrons' smearing of 0.4 eV, with which the phonons were calculated, can hide a weak charge-density wave. For the sums over the Fermi surface, the phonons and their coupling were interpolated onto a much denser mesh.", "Our own script gets the gap at 0 K, which is Δ and not 2Δ, from the isotropic transition by Mitrović's fit, the coherence length from that gap, and the penetration depth from λ and the plasma energy, as means over directions for a crystal without defects."], "caution": "Some of these results are doubtful; see the notes after them.", "structure": {"cell": {"a": 4.657}, "sites": [["Zr", "1a", 0, 0, 0], ["Zr", "3c", 0, 0.5, 0.5], ["B", "1b", 0.5, 0.5, 0.5], ["N", "3d", 0.5, 0, 0]], "relaxed_in": "r²SCAN", "starting_structure": "a calculated one from the Materials Project"}, "values": {"electron_phonon_coupling_lambda": 0.61, "lambda_by_the_element_that_moves": {"Zr": 0.36, "B": 0.05, "N": 0.2}, "three_lowest_branches_share_of_lambda_percent": 29, "most_strongly_coupled_share_of_the_zone_that_gives_half_of_lambda_percent": 40, "superconducting_temperature_K": 5.3, "superconducting_temperature_at_other_mu_star_K": {"0.10": 7.8, "0.16": 3.4}, "superconducting_temperature_anisotropic_K": 6.0, "superconducting_temperature_by_mcmillans_formula_K": 6.1, "superconducting_temperature_by_allen_and_dynes_formula_K": 6.3, "superconducting_gap_meV": 0.81, "gap_spread_percent": 62, "london_penetration_depth_nm": 47, "coherence_length_nm": 110, "sommerfeld_coefficient_with_phonon_enhancement_mJ_per_K2_per_mol_of_formula_units": 8.9, "states_of_both_spins_at_fermi_level_per_eV_per_atom": 0.29, "plasma_energy_eV": 5.4, "root_mean_square_fermi_speed_1e6_m_per_s": 0.69, "coupling_weighted_logarithmic_mean_phonon_energy_meV": 31, "coupling_weighted_root_mean_square_phonon_energy_meV": 42, "lambda_times_mean_square_phonon_energy_meV2": 1100, "phonon_energy_below_which_half_of_lambda_lies_meV": 28, "highest_phonon_energy_meV": 82}, "ground_state": {"method": "r²SCAN", "program": "dft", "energy_above_hull_meV_per_atom": 21, "magnetic_order": "none"}, "notes_on_the_results": {"notes": ["The anisotropic transition temperature is from equations that let the gap vary over the Fermi surface, and follow the density of states away from the Fermi level. At a quarter of that temperature, the middle 90% of the states at the Fermi level have gaps of 0.56 to 1.09 meV, a spread of 62% of their mean.", "With an eighth of the points on the mesh for the Fermi surface, λ comes out 2% lower, and the transition 0.3 K lower. The full mesh's density of states is within 3% of the converged one. The phonons' own mesh wasn't refined. The phonons were calculated directly at none of the wavevectors that would double the primitive cell, so an instability there could be missed."]}, "run_times": {"this_property": ["r²SCAN single point, 2 runs (8 atoms): 4 s (5×5×5 k-mesh) and 6 s (864 k-points) on 4 vCPUs (Intel Xeon).", "r²SCAN relaxation (8 atoms, 500 k-points, 2 steps): 4 s on 4 vCPUs (AMD EPYC 9R45).", "r²SCAN DFPT electron–phonon coupling with its ground state, Boltzmann resistivity and Eliashberg equations (8 atoms, 6×6×6 k-mesh, 3×3×3 q-mesh, 18×18×18 fine k- and q-mesh): 21 min on 16 vCPUs (AMD EPYC).", "Together these used 5.6 vCPU-hours."]}}